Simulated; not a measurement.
{"formula": "MgCdTe2", "space_group": "Pm", "property": "Raman spectrum", "method": {"name": "harmonic modes at Γ, from force constants by displacements in r²SCAN+rVV10, and Born charges and Raman tensors by perturbation theory in r²SCAN, with Placzek's formula for a powder's areas at 532 nm and 300 K, off resonance", "program": "The DFT code, with our own scripts for the modes, their symmetries and their areas", "known_error": "In our tests on 40 insulators, half of 110 measured Raman lines were met within 1.4%, and nine in ten within 7%; the line of largest area was the one that is measured strongest in 8 of 10 crystals (whose spectra we took from memory), and no efficiency was set against a measured one."}, "notes": ["Strongest means of largest area. Widths aren't calculated, and a narrow line may stand taller.", "Only a few kinds of bond are examined in naming a mode's motion, so it may also stretch others.", "The values leave out spin–orbit coupling.", "The remaining notes are on the crystal's structure and ground state.", "The gap in r²SCAN+rVV10 is typically 20 to 30% too narrow, by our tests.", "With spin–orbit coupling a gap in r²SCAN+rVV10 is usually too narrow, so it needn't be nearer the real one than the gap without."], "caution": "Some of these results are doubtful; see the notes after them.", "values": {"lines_allowed_by_symmetry": 21, "strongest_line_cm-1": 115, "strongest_line_percent_of_area": 34, "strongest_line_efficiency_1e-9_per_cm_per_sr": 880, "total_efficiency_1e-9_per_cm_per_sr": 2600, "lines": [{"frequency_cm-1": 22, "symmetry": "A′", "area_percent_of_strongest": null, "kinetic_energy_and_motion": "Te 58%, Cd 36%"}, {"frequency_cm-1": 29, "symmetry": "A″", "area_percent_of_strongest": null, "kinetic_energy_and_motion": "Te 51%, Cd 46%"}, {"frequency_cm-1": 47, "symmetry": "A″", "area_percent_of_strongest": null, "kinetic_energy_and_motion": "Te 68%, Cd 25%"}, {"frequency_cm-1": 49, "symmetry": "A′", "area_percent_of_strongest": null, "kinetic_energy_and_motion": "Te 67%, Cd 30%"}, {"frequency_cm-1": 60, "symmetry": "A′", "area_percent_of_strongest": 9, "kinetic_energy_and_motion": "Te 67%, Cd 28%"}, {"frequency_cm-1": 76, "symmetry": "A″", "area_percent_of_strongest": 15, "kinetic_energy_and_motion": "Te 89%"}, {"frequency_cm-1": 105, "symmetry": "A′", "area_percent_of_strongest": 21, "kinetic_energy_and_motion": "Te 82%"}, {"frequency_cm-1": 110, "symmetry": "A′", "area_percent_of_strongest": 97, "kinetic_energy_and_motion": "Te 65%, Cd 31%"}, {"frequency_cm-1": 115, "symmetry": "A′", "area_percent_of_strongest": 100, "kinetic_energy_and_motion": "Te 72%, Cd 24%; stretches Cd–Te"}, {"frequency_cm-1": 126, "symmetry": "A′", "area_percent_of_strongest": 5, "kinetic_energy_and_motion": "Te 69%, Cd 28%; stretches Cd–Te"}, {"frequency_cm-1": 136, "symmetry": "A′", "area_percent_of_strongest": 16, "kinetic_energy_and_motion": "Cd 54%, Te 45%; stretches Cd–Te"}, {"frequency_cm-1": 138, "symmetry": "A′", "area_percent_of_strongest": 15, "kinetic_energy_and_motion": "Te 51%, Cd 48%; stretches Cd–Te"}, {"frequency_cm-1": 140, "symmetry": "A″", "area_percent_of_strongest": 5, "kinetic_energy_and_motion": "Cd 50%, Te 50%; stretches Cd–Te"}, {"frequency_cm-1": 148, "symmetry": "A′", "area_percent_of_strongest": 2, "kinetic_energy_and_motion": "Te 56%, Cd 43%; stretches Cd–Te"}, {"frequency_cm-1": 150, "symmetry": "A″", "area_percent_of_strongest": 1, "kinetic_energy_and_motion": "Te 55%, Cd 45%; stretches Cd–Te"}, {"frequency_cm-1": 206, "symmetry": "A′", "area_percent_of_strongest": 2, "kinetic_energy_and_motion": "Mg 92%; stretches Mg–Te"}, {"frequency_cm-1": 222, "symmetry": "A′", "area_percent_of_strongest": "<1", "kinetic_energy_and_motion": "Mg 86%; stretches Mg–Te"}, {"frequency_cm-1": 237, "symmetry": "A″", "area_percent_of_strongest": "<1", "kinetic_energy_and_motion": "Mg 86%; stretches Mg–Te"}, {"frequency_cm-1": 259, "symmetry": "A″", "area_percent_of_strongest": "<1", "kinetic_energy_and_motion": "Mg 91%; stretches Mg–Te"}, {"frequency_cm-1": 259, "symmetry": "A′", "area_percent_of_strongest": "<1", "kinetic_energy_and_motion": "Mg 86%; stretches Mg–Te"}, {"frequency_cm-1": 273, "symmetry": "A′", "area_percent_of_strongest": 1, "kinetic_energy_and_motion": "Mg 91%; stretches Mg–Te"}], "optical_modes_by_where_symmetry_allows_them": {"Raman and infrared": "14A′ + 7A″"}, "mean_electronic_permittivity": 5.92}, "structure": {"cell": {"a": 7.862, "b": 4.66, "c": 7.87, "beta": 108.48}, "sites": [["Mg", "1a", 0, 0, 0], ["Mg", "1b", 0.2502, 0.5, 0.2663], ["Cd", "1a", 0.5095, 0, 0.5082], ["Cd", "1b", 0.5025, 0.5, 0.003], ["Te", "1a", 0.1188, 0, 0.3823], ["Te", "1a", 0.6288, 0, 0.8831], ["Te", "1b", 0.1217, 0.5, 0.8805], ["Te", "1b", 0.6395, 0.5, 0.3842]], "relaxed_in": "r²SCAN+rVV10", "starting_structure": "a calculated one from the Alexandria database"}, "ground_state": {"method": "r²SCAN+rVV10", "program": "dft", "energy_above_hull_meV_per_atom": 71, "magnetic_order": "none"}, "notes_on_the_results": {"notes": ["Its lines under 50 cm⁻¹ aren't counted among the strongest, in the shares or in the efficiencies. They lie close to the laser's own line, and their areas go nearly as the inverse square of an unsure frequency. As calculated, and in percent of the strongest line above 50 cm⁻¹, those areas are 34 at 22, 28 at 29, 41 at 47 and 34 at 49 cm⁻¹.", "The line at 110 cm⁻¹ is 97% as strong as the strongest, so a small error could make them change places.", "In the vibration at 115 cm⁻¹, with the largest move of an atom taken as 0.1 Å, the first-order changes of length include +0.01 to +0.08 Å for Mg–Te (2.77 to 2.90 Å long, and changing most at 2.90) and −0.05 to +0.16 Å for Cd–Te (2.80 to 2.91 Å long, and changing most at 2.91).", "For the three strongest lines above 50 cm⁻¹, the sites with at least 15% of the kinetic energy are: Te1 (47%) and Cd1 (19%) in the A′ line at 115 cm⁻¹; Te4 (37%) and Cd1 (24%) in the A′ line at 110 cm⁻¹; Te1 (44%) and Te3 (31%) in the A′ line at 105 cm⁻¹. An element's sites are numbered in the structure's order.", "With a least direct gap of only 1.72 eV in r²SCAN+rVV10, the Raman strengths are rough, and in our test a gap of 1.2 eV gave ZnO the wrong strongest line. They grow fast as a gap narrows, so any error in the gap shows in them, and a laser of 2.33 eV that is near the real gap, or above it, gives other strengths, by resonance.", "Polar modes are given at their transverse frequencies, with only the Raman area that is scattered within about 15 cm⁻¹ of those. Their longitudinal and oblique waves scatter at other frequencies, up to 283 cm⁻¹, and are left out of the lines, the total and the shares.", "A separate calculation of its harmonic spectrum, by frozen waves, found no imaginary mode at its own wavevectors.", "The remaining notes are on the crystal's structure and ground state.", "Another structure of this formula, one from the Materials Project in space group R3m, lies 68 meV per atom below the crystal."]}, "run_times": {"this_property": ["r²SCAN+rVV10 finite-difference Γ-point phonons with their ground state (8 atoms, 54 k-points): 83 s on 16 vCPUs (AMD EPYC).", "r²SCAN DFPT permittivity and Born charges with their ground state (8 atoms, 54 k-points, 128-point k-mesh for the density and further k-points of its own for the field's response): 2.1 min on 16 vCPUs (AMD EPYC).", "r²SCAN DFPT Raman tensors and χ⁽²⁾ with their ground state (8 atoms, 45 k-points, 360-point k-mesh for the density and further k-points of its own for the field's response): 11 min on 16 vCPUs (AMD EPYC).", "Together these used 3.8 vCPU-hours."]}}